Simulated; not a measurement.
{"formula": "SrGaTeO6", "space_group": "P-31c", "property": "magnetic moments under pressure", "method": {"name": "r²SCAN, from cells of slightly less and more volume with the shape and atoms relaxed, at 0 K", "program": "dft", "known_error": "In our tests of r²SCAN on three strongly magnetic metals, the net moment's fall with pressure was within 12% of the measured one in two of them, but three times too small in YFe₂, and in 29 crystals whose d ln m/d ln V was 1 or more, another meta-GGA found no magnetic order in half, and typically differed by a factor of two in the rest."}, "notes": ["The values leave out spin–orbit coupling.", "The remaining notes are on the crystal's structure and ground state.", "Without a U, r²SCAN can turn an insulating oxide or halide with moments into a metal.", "r²SCAN can give a metal moments that are too large, or that the real one lacks, and can choose the wrong order."], "values": {"log_moment_slope_with_log_volume": 0.06, "hydrostatic_bulk_modulus_GPa": 89.3}, "structure": {"cell": {"a": 5.184, "c": 10.719}, "sites": [["Sr", "2b", 0, 0, 0], ["Ga", "2c", "1/3", "2/3", 0.25], ["Te", "2d", "2/3", "1/3", 0.25], ["O", "12i", 0.0084, 0.3827, 0.649]], "relaxed_in": "r²SCAN", "starting_structure": "a calculated one from the Alexandria database"}, "ground_state": {"method": "r²SCAN", "program": "dft", "energy_above_hull_meV_per_atom": 122, "magnetic_order": "ferromagnetic", "kind_of_order_is_decided_in_this_method": false}, "notes_on_the_results": {"notes": ["With 2% less and more volume (steps of 0.02 in ln V), and the shape and atoms relaxed, in the same magnetic order, the pressure changes by +1.86 and −1.71 GPa, which is a bulk modulus of 89.3 GPa. Each 1% of volume changes a by 0.16% and c by 0.68%.", "The integral of the spin density's size, which is 0.13 μB per atom, changes by −0.13% when squeezed and by +0.13% when stretched, so d ln m/d ln V is 0.06. The net moment doesn't change."]}, "run_times": {"this_property": ["r²SCAN relaxation in a fixed cell, 5 runs (18 atoms, 500 k-points, spin-polarised): from 27 s (1 step) to 47 s (2 steps) on 16 vCPUs (Intel Xeon), summing to 3.3 min."]}}